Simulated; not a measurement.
{"formula": "YMo6S8", "space_group": "R-3", "property": "orbital make-up of the electronic states", "method": {"name": "r²SCAN, with Löwdin's projections of the states", "program": "our DFT code", "known_error": "In our tests on 61 crystals, our DFT code and VASP agreed within 0.05 eV on a centre and 1 point on a share nine times in ten, but another choice of orbitals often changes a share by 10 to 60% of itself, and typically moves a centre by 0.1 eV, or by 0.3 for an early metal's d and 0.7 for a metal's p."}, "notes": ["Our DFT code projects the states on free atoms' orbitals, made orthogonal by Löwdin's method, and our own script averages over energy, so counts and shares are approximate.", "A shell's centre is the mean energy of the middle 80% of its filled states, over all its element's atoms, and its marks are the means around their 10% and 90% points. Its count includes its share of the bonds, so a formally empty shell has one too.", "Energies are from the Fermi level, and states are counted down to −17 eV. A shell may have gaps between its marks, so its centre is a mean and needn't be a level. Weight in a distant band can pull a mark far out, and the centre too.", "Densities of states are of both spins, and are converged to about 5%, except beside narrow peaks and in dips. Those at the Fermi level are averaged over about 0.1 eV, so beside a steep edge they take in its tail.", "The rest of the states lies in shells that aren't named, such as most elements' outer s, or in no orbital, as between the atoms. Most metals' empty p shells aren't projected on, so their neighbours' counts and shares take in part of that weight.", "The d shell of Y is wide enough to take in part of the neighbours' states, so its weight in the filled states and at the Fermi level can be too high."], "structure": {"cell": {"a": 9.142, "c": 11.314}, "sites": [["Y", "3a", 0, 0, 0], ["Mo", "18f", 0.0177, 0.1753, 0.4023], ["S", "6c", 0, 0, 0.2382], ["S", "18f", 0.0013, 0.622, 0.7488]], "relaxed_in": "r²SCAN", "starting_structure": "a calculated one from the Materials Project"}, "values": {"filled_shells": {"Y 4d": {"electrons_per_atom": 1.7, "centre_eV": null, "lower_mark_eV": null, "upper_mark_eV": -0.7}, "Mo 4d": {"electrons_per_atom": 5.2, "centre_eV": -2.64, "lower_mark_eV": -7.0, "upper_mark_eV": -0.5}, "S 3p": {"electrons_per_atom": 4.5, "centre_eV": -3.95, "lower_mark_eV": -5.9, "upper_mark_eV": -1.6}}, "states_at_the_fermi_level_per_eV_per_atom": 0.37, "mean_states_per_eV_per_atom_in_ranges_from_the_fermi_level": {"−1.5 to 0 eV": 0.74, "−0.3 to 0 eV": 0.61, "0 to 0.3 eV": 0.22, "0 to 1.5 eV": 0.11}, "shares_at_the_fermi_level_percent": {"Mo 4d": 69, "S 3p": 24, "Y 4d": 2, "the rest": 4}, "states_at_the_fermi_level_per_eV_per_atom_of_its_element": {"Y 4d": 0.14, "Mo 4d": 0.64, "S 3p": 0.17}}, "ground_state": {"method": "r²SCAN", "program": "our DFT code", "energy_above_hull_meV_per_atom": 0, "magnetic_order": "none"}, "notes_on_the_results": {"notes": ["Part of Y 4d lies far down, among the s bands, which pull its lower mark down to −12.5 eV, and can pull its centre too, which comes out at −4.51 eV, so neither is given as a value.", "Within 1.5 eV of the Fermi level the density of states, per eV and atom and averaged over about 0.1 eV, is highest (0.99) at −1.40 eV. It stays above half of that from −1.53 to −0.43 eV. Unaveraged, it is under 0.002, as in a gap or a very light band, from about +0.23 to +1.28 eV.", "The remaining notes are on the crystal's structure and ground state.", "The ground state's Fermi level lies about 0.2 eV below a gap of about 1.1 eV, with 1 hole between them for every 15 atoms."]}, "run_times": {"this_property": ["Our DFT code, r²SCAN single point with density of states (15 atoms, 6×6×6 k-mesh, 10×10×10 k-mesh for the density of states): 38 s on 16 vCPUs (AMD EPYC)."]}}